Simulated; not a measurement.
{"formula": "Na6HgCl8", "space_group": "Fm-3m", "property": "relaxed structure and formation energy", "method": {"name": "r²SCAN", "program": "dft", "known_error": "On oxides and halides in our tests, it missed measured formation enthalpies by 0.07 eV per atom and volumes by 1% on average. Its competing phases and elements may have used any of our builds. Put on one zero, their energies agreed within 0.13 meV per atom in nine of ten, but about one magnetic run in fifty ended in another state."}, "notes": ["A learned potential took the relaxation's first steps, and DFT finished it. No distortion of lower symmetry was looked for, except any that an order of spins or orbitals brings, so the crystal may be unstable against one.", "The values with spin–orbit coupling rest on a further run, with no atom moved. All the others leave it out.", "The hull is built from a list of measured and predicted phases of these elements, in the same method. Most of those were relaxed by a learned potential and then loosely by DFT, which in a few left the potential's cell as it was.", "A label such as Cl1 counts that element's sites, in the structure's order.", "The formation energy is relative to bcc Na, solid Hg and Cl₂ molecules.", "Our list of phases has no other structure of this formula, so none was compared.", "The gap of a halide in r²SCAN is typically 25 to 35% too narrow, by our tests."], "values": {"formation_energy_eV_per_atom": -1.834, "energy_above_hull_meV_per_atom": 3, "cohesive_energy_eV_per_atom": 2.99, "band_gap_eV": 3.17, "gap_is_direct": true, "least_direct_gap_eV": 3.17, "density_g_per_cm3": 2.92, "volume_Å3_per_atom": 23.61, "magnetic_order": "none", "formation_energy_with_spin_orbit_eV_per_atom": -1.832, "band_gap_with_spin_orbit_eV": 3.14, "least_direct_gap_with_spin_orbit_eV": 3.14, "dimensions_of_bonding": 3, "is_polar": false, "nearest_neighbours_Å": {"Hg–Cl": 2.7, "Na–Cl": 2.81}, "neighbours": {"Na": "6 Cl at 2.81 Å [NaCl₆ octahedron, angles 85 to 95°]", "Hg": "6 Cl at 2.70 Å [HgCl₆ octahedron]", "Cl1": "6 Na at 2.81 Å", "Cl2": "1 Hg at 2.70 Å and 4 Na at 2.81 Å"}, "shortest_distances_of_other_pairs_Å": {"Na–Na": 3.97, "Na–Hg": 3.97}, "lowest_mixture_of_other_formulas": [{"formula": "NaCl", "space_group": "Fm-3m", "share_of_atoms": 0.8, "formation_energy_eV_per_atom": -2.098, "structure_is_from": "the Materials Project"}, {"formula": "HgCl2", "space_group": "Pnma", "share_of_atoms": 0.2, "formation_energy_eV_per_atom": -0.796, "structure_is_from": "the Materials Project"}], "energy_above_that_mixture_meV_per_atom": 3}, "structure": {"cell": {"a": 11.231}, "sites": [["Na", "24d", 0, 0.25, 0.25], ["Hg", "4a", 0, 0, 0], ["Cl", "8c", 0.25, 0.25, 0.25], ["Cl", "24e", 0.24, 0, 0]], "relaxed_in": "r²SCAN", "before_relaxation": {"source": "a calculated one, made by putting other elements into a structure from the Materials Project or the Crystallography Open Database and relaxing it with the learned potential PET-OMat", "space_group": "Fm-3m", "cell": {"a": 11.418}, "sites": [["Na", "24d", 0, 0.25, 0.25], ["Hg", "4a", 0, 0, 0], ["Cl", "8c", 0.25, 0.25, 0.25], ["Cl", "24e", 0.2384, 0, 0]]}}, "notes_on_the_results": {"notes": ["Through its 6 Cl, Na shares edges with 8 Na and 2 Hg, and corners with 6 Na (Na–Cl–Na 175 to 180°). Through its 6 Cl, Hg shares edges with 12 Na.", "The relaxed crystal is itself among the listed phases, one built by analogy with a form of Na₆CdCl₈.", "No moments survive from a start with parallel spins.", "The band gap is direct, at Γ."]}, "run_times": {"relaxation_and_ground_state": ["The learned potential PET-MAD, first guess at the structure, which DFT may not use (15 atoms): 11 s on 4 vCPUs (AMD EPYC).", "r²SCAN single point, 3 runs (15 atoms): from 8 s (16 k-points) to 14 s (5×5×5 k-mesh) on 4 vCPUs (Intel Xeon), summing to 35 s.", "r²SCAN relaxation (15 atoms, 3×3×3 k-mesh, 6 steps): 21 s on 4 vCPUs (Intel Xeon).", "r²SCAN single point with band energies, 2 runs (15 atoms, 3×3×3 k-mesh): 7 s (bands at 2 k-points) and 16 s (bands at 20 k-points) on 4 vCPUs (Intel Xeon).", "r²SCAN+SOC single point with band energies (15 atoms, 16 k-points, bands at 6 k-points): 10 s on 16 vCPUs (Intel Xeon).", "Together these used 8.7 vCPU-minutes."]}}